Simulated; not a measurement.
{"formula": "Y5HgSe4", "space_group": "I4/m", "property": "Bader charges", "method": {"name": "r²SCAN+rVV10, with Bader's analysis of the density", "program": "our DFT code", "known_error": "In our tests on over 100 crystals, our DFT code's and VASP's mean charges of an element differed by 0.01 e in the median, and by about 0.3 e at most, in perchlorates, where our DFT code's match a calculation with all the electrons."}, "notes": ["A Bader charge is not an oxidation state: in a salt it's usually smaller, and in an alloy it also counts how the atoms share the space.", "Our own script averages the atoms' charges, and gives any maximum of the density on a bond between two like atoms of a non-metal or metalloid to those atoms.", "Electrons between the atoms, as in an electride, count as an atom's unless the density has a maximum there.", "The values leave out spin–orbit coupling."], "structure": {"cell": {"a": 9.199, "c": 5.816}, "sites": [["Y", "2a", 0, 0, 0], ["Y", "8h", 0.2005, 0.3997, 0], ["Hg", "2b", 0, 0, 0.5], ["Se", "8h", 0.0985, 0.6973, 0]], "relaxed_in": "r²SCAN+rVV10", "starting_structure": "a calculated one from the Alexandria database"}, "values": {"mean_charges_e": {"Y": 1.73, "Hg": -2.27, "Se": -1.6}, "mean_basin_volumes_Å3": {"Y": 16.1, "Hg": 38.1, "Se": 31.9}}, "ground_state": {"method": "r²SCAN+rVV10", "program": "our DFT code", "energy_above_hull_meV_per_atom": 0, "magnetic_order": "none"}, "run_times": {"this_property": ["Our DFT code, r²SCAN+rVV10 single point with Bader charges (10 atoms, 360 k-points): 15 s on 16 vCPUs (Intel Xeon)."]}}